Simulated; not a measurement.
{"formula": "Pb2Mo(PO4)(P2O7)", "space_group": "P2_1/c", "property": "a calculation that gave no result", "of": {"calculation": "magnetocrystalline anisotropy", "settings": {"functional": "r2SCAN", "self-consistent": false}}, "method": {"name": "magnetocrystalline anisotropy, for the crystal as relaxed in r²SCAN+U (U = 2.7 eV on Mo)", "program": "dft"}, "notes": ["The remaining notes are on the crystal's structure and ground state.", "The gap in r²SCAN+U may be too narrow, but a U on Mo or W can also open a gap in a crystal that is really a metal.", "r²SCAN+U can choose the wrong magnetic order, or give one to a crystal that really has none."], "caution": "The crystal's structure or ground state is in some doubt; see the notes after the results.", "structure": {"cell": {"a": 6.584, "b": 7.077, "c": 20.091, "beta": 99.6}, "sites": [["Pb", "4e", 0.1697, 0.023, 0.2703], ["Pb", "4e", 0.1751, 0.1211, 0.5755], ["Mo", "4e", 0.4497, 0.6309, 0.6223], ["P", "4e", 0.0693, 0.1439, 0.9111], ["P", "4e", 0.3151, 0.6937, 0.4549], ["P", "4e", 0.3174, 0.5314, 0.2271], ["O", "4e", 0.0257, 0.1848, 0.4513], ["O", "4e", 0.13, 0.5526, 0.6256], ["O", "4e", 0.1741, 0.6715, 0.9113], ["O", "4e", 0.1797, 0.6789, 0.2522], ["O", "4e", 0.1814, 0.5057, 0.4656], ["O", "4e", 0.1869, 0.1441, 0.7037], ["O", "4e", 0.2227, 0.1809, 0.863], ["O", "4e", 0.3925, 0.7352, 0.026], ["O", "4e", 0.409, 0.6008, 0.1645], ["O", "4e", 0.4934, 0.516, 0.7194], ["O", "4e", 0.495, 0.6309, 0.4208]], "relaxed_in": "r²SCAN+U (U = 2.7 eV on Mo)", "starting_structure": "a measured one from the Crystallography Open Database"}, "ground_state": {"method": "r²SCAN+U", "program": "dft", "energy_above_hull_meV_per_atom": 0, "magnetic_order": "antiferromagnetic"}, "notes_on_the_results": {"notes": ["The anisotropy is not settled, since second variation couldn't be solved, and self-consistent runs alone aren't made for an order of so low a symmetry. The finest k-mesh has 12 points, with a smearing of 0.05 eV.", "The remaining notes are on the crystal's structure and ground state.", "The ground state's band edges weren't searched for again with spin–orbit coupling, so its gap with that may be too wide."]}, "run_times": {"this_calculation": ["r²SCAN single point with force-theorem magnetic anisotropy, stopped by an error (68 atoms, 12 k-points, spin-polarised): 4.8 min on 16 vCPUs (AMD EPYC).", "r²SCAN single point (68 atoms, 12 k-points, spin-polarised): 48 s on 16 vCPUs (AMD EPYC).", "pymatgen, Ewald sums of magnetic dipoles: 1 s on 4 vCPUs (AMD EPYC).", "Together these used 89 vCPU-minutes."]}}